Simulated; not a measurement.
{"formula": "K5ThF9", "space_group": "Cmc2_1", "property": "effective masses", "method": {"name": "r²SCAN without spin–orbit coupling or phonons, as the bare bands' conductivity masses, averaged over each edge's carriers at 300 K", "program": "The DFT code and BoltzTraP2 26.3.1"}, "notes": ["A carrier's mass is the harmonic mean over directions.", "The distance to the next band is the least at one k-point, among the states within 0.1 eV of the edge.", "A density-of-states mass gives the effective density of states at 300 K, and can lie under the conductivity mass where a band isn't parabolic.", "Values are capped at 50 mₑ. A heavier mass is only rough, and the interpolation's noise can make it far too light.", "In reality an actinide's 5f bands are much changed by spin–orbit coupling and by correlation, which are left out, so the figures for any edge that is made of them are only a rough guide.", "Coordinates of k are in the reciprocal axes of the conventional cell.", "The remaining notes are on the crystal's structure and ground state.", "The gap of a halide in r²SCAN is typically 25 to 35% too narrow, by our tests."], "caution": "Some of these results are doubtful; see the notes after them.", "structure": {"cell": {"a": 7.865, "b": 12.745, "c": 10.553}, "sites": [["K", "4a", 0, 0.0779, 0], ["K", "8b", 0.2406, 0.1398, 0.3432], ["K", "8b", 0.2487, 0.3979, 0.1895], ["Th", "4a", 0, 0.338, 0.5421], ["F", "4a", 0, 0.0204, 0.2503], ["F", "4a", 0, 0.1495, 0.5143], ["F", "4a", 0, 0.2503, 0.7439], ["F", "4a", 0, 0.3021, 0.3279], ["F", "4a", 0, 0.4576, 0.7064], ["F", "8b", 0.1833, 0.4713, 0.4739], ["F", "8b", 0.2246, 0.2222, 0.0609]], "relaxed_in": "r²SCAN", "starting_structure": "a measured one from the Crystallography Open Database"}, "values": {"electron_mass_mₑ": 0.61, "electron_masses_by_direction_mₑ": {"along c": 0.58, "along a": 0.63, "along b": 0.63}, "electron_density_of_states_mass_mₑ": 0.6, "effective_density_of_conduction_states_at_300_K_per_cm3": 1.2e+19, "conduction_bottom_at": "Γ", "distance_to_the_next_conduction_band_eV": 0.3, "hole_mass_mₑ": "over 50", "hole_masses_by_direction_mₑ": {"along c": 38, "along b": "over 50", "along a": "over 50"}, "hole_density_of_states_mass_mₑ": 29, "effective_density_of_valence_states_at_300_K_per_cm3": 3.8e+21, "valence_top_at": "zone-boundary point k = (0, 1, 0)", "distance_to_the_next_valence_band_eV": 0.0}, "ground_state": {"method": "r²SCAN", "program": "dft", "energy_above_hull_meV_per_atom": 3, "magnetic_order": "none"}, "notes_on_the_results": {"notes": ["Holes, whose edge lies at the zone-boundary point k = (0, 1, 0): 37.8 mₑ along c, 330 along b and 420 along a, with a harmonic mean of 94. Their density-of-states mass, with all bands and valleys, is 28.5 mₑ. At the edge's own wavevector, the next band lies 0.03 eV lower. Among the states within 0.1 eV of the edge, that vertical distance falls to zero."], "on_the_method": {"known_error": "We have no test on bands as narrow as its holes', whose masses depend strongly on the functional, and whose real carriers often hop as small polarons."}}, "run_times": {"this_property": ["r²SCAN single point with band energies, 5 runs (30 atoms, 3×3×3 k-mesh): from 18 s (bands at 24 k-points) to 94 s (bands at 320 k-points) on 16 vCPUs (AMD EPYC), summing to 5.2 min.", "BoltzTraP2, band interpolation and Boltzmann transport (30 atoms, 13 bands, 251 irreducible k-points): 5 s on 4 vCPUs (Intel Xeon).", "Together these used 84 vCPU-minutes."]}}